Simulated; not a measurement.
{"formula": "Fe2RuSi", "space_group": "F-43m", "property": "magnetic moments under pressure", "method": {"name": "r²SCAN, from cells of slightly less and more volume with the shape and atoms relaxed, at 0 K", "program": "dft", "known_error": "In our tests of r²SCAN on three strongly magnetic metals, the net moment's fall with pressure was within 12% of the measured one in two of them, but three times too small in YFe₂, and in 29 crystals whose d ln m/d ln V was 1 or more, another meta-GGA found no magnetic order in half, and typically differed by a factor of two in the rest."}, "notes": ["The remaining notes are on the crystal's structure and ground state.", "r²SCAN puts the magnetic metals Cr, Fe and Co too low in energy beside many of their compounds, so one that has been made can seem unstable, most of all where that element is among its competing phases.", "r²SCAN can give a metal moments that are too large, or that the real one lacks, and can choose the wrong order."], "values": {"log_moment_slope_with_log_volume": 0.67, "hydrostatic_bulk_modulus_GPa": 230}, "structure": {"cell": {"a": 5.763}, "sites": [["Fe", "4a", 0, 0, 0], ["Fe", "4c", 0.25, 0.25, 0.25], ["Ru", "4b", 0.5, 0.5, 0.5], ["Si", "4d", 0.75, 0.75, 0.75]], "relaxed_in": "r²SCAN", "starting_structure": "a calculated one from the Open Quantum Materials Database"}, "ground_state": {"method": "r²SCAN", "program": "dft", "energy_above_hull_meV_per_atom": 33, "magnetic_order": "ferromagnetic"}, "notes_on_the_results": {"notes": ["With 2% less and more volume (steps of 0.02 in ln V), and the shape and atoms relaxed, in the same magnetic order, the pressure changes by +4.85 and −4.35 GPa, which is a bulk modulus of 230 GPa.", "The integral of the spin density's size, which is 1.47 μB per atom, changes by −1.25% when squeezed and by +1.41% when stretched, so d ln m/d ln V is 0.67. The net moment changes by −0.048 and +0.059 μB per formula unit."]}, "run_times": {"this_property": ["r²SCAN relaxation in a fixed cell, 3 runs (4 atoms, 16×16×16 k-mesh, spin-polarised, 1 step): 5 to 7 s each on 16 vCPUs (AMD EPYC), summing to 17 s."]}}